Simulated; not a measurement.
{"formula": "MnCo", "space_group": "Pm-3m", "property": "surface energy and work function", "of": {"face": "(1 1 1)", "terminations": ["Co, with Mn at 0.82 Å beneath it as cut", "Mn, with Co at 0.82 Å beneath it as cut"]}, "method": {"name": "r²SCAN on a slab", "program": "dft", "known_error": "In our r²SCAN tests on four faces of Fe and Ni, work functions were 0.25 to 1.0 eV too low, and Fe's mean surface energy matched measurement; other magnets' are untested."}, "notes": ["The slab was started in the crystal's magnetic order, and no other was tried at the face.", "The surface stress is rough: in our test on one face of a metal, it went from 0.8 to 1.9 N/m with the mesh and the thickness.", "The moments are sizes, for each element's outermost atoms, however deep those lie. Each is within a sphere whose radius is about 0.4 of its atom's shortest bond, so a change in that bond at the face changes the value by that alone.", "The cut breaks 42.9 Mn–Co (2.46 Å), 21.5 Co–Co (2.84 Å) and 21.5 Mn–Mn (2.84 Å) bonds per nm², for the two new faces together.", "The slab's two sides differ, so its energy and stress are their means, and any pair of numbers is in the order of the terminations.", "The slab is bare and stoichiometric. A learned potential (PET-OMat) chose its cut and starting positions, from which r²SCAN relaxed it, with its middle held. A reconstruction may have been missed, and no other thickness was tried.", "The remaining notes are on the crystal's structure and ground state.", "r²SCAN puts the magnetic metals Cr, Fe and Co too low in energy beside many of their compounds, so one that has been made can seem unstable, most of all where that element is among its competing phases.", "r²SCAN can give a metal moments that are too large, or that the real one lacks, and can choose the wrong order.", "r²SCAN's large moments on Mn made several metals' volumes over 5% too large in our tests."], "values": {"mean_surface_energy_J_per_m2": 2.72, "work_function_eV": [4.0, 3.7], "mean_tensile_surface_stress_averaged_over_directions_N_per_m": -1.4, "outer_atoms_move_out_from_slab_middle_A": [{"Co": -0.13}, {"Mn": 0.07}], "moment_within_spheres_of_topmost_atoms_μB": [{"Co": 1.89, "Mn": 3.25}, {"Co": 1.68, "Mn": 4.0}], "their_moment_within_spheres_in_the_crystal_μB": [{"Co": 1.15, "Mn": 3.02}, {"Co": 1.15, "Mn": 3.02}]}, "structure": {"cell": {"a": 2.841}, "sites": [["Mn", "1a", 0, 0, 0], ["Co", "1b", 0.5, 0.5, 0.5]], "relaxed_in": "r²SCAN", "starting_structure": "a calculated one from the Materials Project", "slab": {"atoms": 14, "thickness_A": 11.5, "surface_cell": {"a": 4.02, "b": 4.02, "gamma": 60.0}}}, "ground_state": {"method": "r²SCAN", "program": "dft", "energy_above_hull_meV_per_atom": 71, "magnetic_order": "ferromagnetic"}, "notes_on_the_results": {"notes": ["Another cut of this face gives 2.66 J/m²."]}, "run_times": {"this_property": ["The learned potential PET-OMat, first guess at the structure, which DFT may not use (2 atoms): 6 s on 4 vCPUs (AMD EPYC).", "The learned potential PET-OMat, screening and relaxations of candidate slabs, 3 runs (at most 96 atoms): from 19 s (1 face) to 37 s (7 faces) on 16 vCPUs (AMD EPYC), summing to 76 s.", "r²SCAN relaxation in a fixed cell (14 atoms, 117 k-points, spin-polarised, cell with vacuum, 6 steps): 84 s on 4 vCPUs (AMD EPYC 9R45).", "r²SCAN single point, 3 runs (spin-polarised): from 20 s (2 atoms, 9,200 k-points) to 2.2 min (14 atoms, 280 k-points, cell with vacuum) on 4 vCPUs (Intel Xeon), summing to 3.5 min.", "r²SCAN relaxation in a fixed cell, 3 runs (spin-polarised, cell with vacuum): from 17 s (10 atoms, 169 k-points, 5 steps) to 73 s (28 atoms, 54 k-points, 5 steps) on 16 vCPUs (AMD EPYC), summing to 2.0 min.", "r²SCAN single point, 3 runs (spin-polarised, cell with vacuum): from 27 s (14 atoms, 196 k-points) to 94 s (28 atoms, 112 k-points) on 16 vCPUs (AMD EPYC), summing to 2.5 min.", "r²SCAN single point, 2 runs (spin-polarised): 49 s (2 atoms, 7,840 k-points) and 2.0 min (4 atoms, 4,480 k-points) on 4 vCPUs (AMD EPYC).", "Together these used 2.1 vCPU-hours.", "These runs were for 4 cuts of its faces together."]}}